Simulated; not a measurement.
{"formula": "C22H18N2O4", "space_group": "P-1", "property": "Bader charges", "method": {"name": "r²SCAN+rVV10, with Bader's analysis of the density", "program": "our DFT code", "known_error": "In our tests on over 100 crystals, our DFT code's and VASP's mean charges of an element differed by 0.01 e in the median, and by about 0.3 e at most, in perchlorates, where our DFT code's match a calculation with all the electrons."}, "notes": ["Sites are numbered by element in the order of the structure's list, and are given only where an element's atoms differ by 0.05 e or more.", "A Bader charge is not an oxidation state: in a salt it's usually smaller, and in an alloy it also counts how the atoms share the space.", "Our own script averages the atoms' charges, and gives any maximum of the density on a bond between two like atoms of a non-metal or metalloid to those atoms.", "The remaining notes are on the crystal's structure and ground state.", "In a crystal of molecules, the gap in r²SCAN+rVV10 was typically 35 to 45% narrower than by G₀W₀ in our tests."], "structure": {"cell": {"a": 3.728, "b": 10.588, "c": 11.792, "alpha": 67, "beta": 91.43, "gamma": 88.18}, "sites": [["C", "2i", 0.0104, 0.0358, 0.4395], ["C", "2i", 0.1725, 0.9789, 0.3553], ["C", "2i", 0.2223, 0.1702, 0.9544], ["C", "2i", 0.247, 0.3005, 0.9511], ["C", "2i", 0.3054, 0.403, 0.3605], ["C", "2i", 0.3355, 0.5351, 0.3525], ["C", "2i", 0.3408, 0.1427, 0.8539], ["C", "2i", 0.3913, 0.4034, 0.848], ["C", "2i", 0.4254, 0.5402, 0.8365], ["C", "2i", 0.4253, 0.365, 0.2652], ["C", "2i", 0.4891, 0.6341, 0.2489], ["H", "2i", 0.0844, 0.8576, 0.6026], ["H", "2i", 0.1188, 0.0896, 0.0338], ["H", "2i", 0.1598, 0.3243, 0.0279], ["H", "2i", 0.1872, 0.3271, 0.4403], ["H", "2i", 0.2433, 0.5663, 0.4246], ["H", "2i", 0.3279, 0.041, 0.8524], ["H", "2i", 0.3288, 0.5694, 0.9093], ["H", "2i", 0.3571, 0.813, 0.3383], ["H", "2i", 0.3959, 0.261, 0.2711], ["O", "2i", 0.2419, 0.0546, 0.2498], ["O", "2i", 0.238, 0.8453, 0.4034], ["N", "2i", 0.4808, 0.2359, 0.7567]], "relaxed_in": "r²SCAN+rVV10", "starting_structure": "a measured one from the Crystallography Open Database"}, "values": {"mean_charges_e": {"C": 0.23, "H": 0.14, "O": -1.24, "N": -1.33}, "charges_of_unlike_sites_e": {"C1": -0.03, "C2": 1.69, "C3": -0.02, "C4": -0.04, "C5": -0.03, "C6": -0.03, "C7": 0.58, "C8": -0.01, "C9": -0.04, "C10": -0.04, "C11": 0.5, "H1": 0.1, "H2": 0.09, "H3": 0.07, "H4": 0.08, "H5": 0.07, "H6": 0.11, "H7": 0.04, "H8": 0.63, "H9": 0.09}, "mean_basin_volumes_Å3": {"C": 9.9, "H": 5.7, "O": 17.9, "N": 14.3}}, "ground_state": {"method": "r²SCAN+rVV10", "program": "our DFT code", "energy_above_hull_meV_per_atom": 192, "magnetic_order": "none"}, "notes_on_the_results": {"notes": ["The remaining notes are on the crystal's structure and ground state.", "Its volume ends 5% smaller than in the measured structure from which it began. The calculation leaves out thermal and zero-point expansion."]}, "run_times": {"this_property": ["Our DFT code, r²SCAN+rVV10 single point with Bader charges (46 atoms, 90 k-points): 56 s on 16 vCPUs (Intel Xeon)."]}}